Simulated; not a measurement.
{"film": "amorphous InGaZnO₄ of low density (5.53 g/cm³)", "defect": "an added water molecule", "series": "Water molecules in amorphous InGaZnO₄ of low density (5.53 g/cm³), from site to site", "method": "Plane-wave PAW DFT in our DFT code, at the one k-point (¼, ¼, ¼) and at the film's own fixed lattice. r²SCAN found the structures, with the middle of a smooth cutoff at 330 eV in the searches and then at 540 eV. HSE06, DD-PBE0 and HISS are single points at those structures, at 510 eV. DD-PBE0 has 1/ε∞ = 0.292 of exact exchange, by the film's calculated ε∞, and HISS is a double range-separated hybrid. An even number of electrons was relaxed without spin, and then tested for a lower magnetic state in r²SCAN, but not in the hybrids. \"HSE06, relaxed\" is no single point, but has each structure converged again in HSE06. At each charge DFT relaxed starting structures about the site. Where a first round of those gave a form of the wanted sort, with an even number of electrons, a learned potential proposed more. The lowest form of that sort was taken, which needn't be the lowest in the cell. Where hops were searched, it then settled, step by step, into any lower minimum that it reaches with its charge kept, either over less than 0.2 eV or, if that minimum is no hop away, by a way no higher than its lowest hop. The film wasn't annealed about it. Only the neutral molecule was searched, whole or split into two hydroxyls. For those, each H in turn was also tried on every O within 6 Å of the chosen one, so they needn't be neighbours. The first starts lay within about 3.5 Å of the chosen O, and were followed wherever they relaxed to. No dispersion correction was added, which would lower a molecule's energy in the film. Its turning and rattling are treated as harmonic vibrations, which is crude in a wide void. A formation energy counts from the free molecule at rest. The edges are from a 2×2×2 mesh through Γ. Electrons that spread over more than a quarter of the atoms are the band's, and give no value. Atoms' charges and spins, lengths and harmonic wavenumbers are r²SCAN's, the last with all but the defect's own atoms held. A free energy adds the ideal gases, those atoms' modes and an O₂'s spin states, less the chosen O's three modes for each O of the film that those atoms include or replace, and no other change in the film's vibrations or edges. To see whether the glass itself had relaxed, each of r²SCAN's forms was undone and relaxed, which can miss a gain. A form one hop away wasn't, and may include one. It's the end of a hop that was recorded, and others may end lower. In, Ga and Zn count as bonded to O, F or N within 2.65, 2.35 and 2.5 Å, and to Cl within 0.35 more. Two anions are bonded within 2.1 Å, or 2.3 with Cl. A metal's count of O leaves out an added O₂. Its bond to O is broken or made if it passes that length by 0.15 Å on both sides. Coordinates are in Å from the middle of the defect's anions, or from the O that has most of a lone hole, as are a form's distances to the chosen site and to other forms. The film's change leaves out any atom that is added or taken out, with its bonds.", "film's_making": "The film is modelled by 8 cubic, periodic and stoichiometric cells of 168 atoms, with no surface and no hydrogen of their own. A learned potential cooled each from a melt, at 10 K/ps from 1,900 to 700 K, in a swollen box that it then released, which left it less dense, with wider voids. r²SCAN relaxed the cells to zero pressure, though a cube keeps a shear stress of about 1 GPa, and aged them: it put a vacancy (neutral, and +2) or a proton at each O, or a hydride beside each metal atom, relaxed, undid that and relaxed again, and kept any form that was over 0.04 eV lower with no O–O or metal–metal bond. A wider search can still find lower ones. A sputtered or ALD film isn't made so, and its structure may differ.", "known_errors": "At 30 sites of ten such defects in three compositions, r²SCAN's search was repeated with up to twice the starts and other random shakes. Of their 55 forms, 51 kept their energy within 0.05 eV. The other four differed by 0.3 to 0.5 eV (20 to 35% of r²SCAN's mean gap), two each way, so a search can miss a lower form. In cells four times as large, relaxed again in r²SCAN at the lower cutoff and with no new search, 55 formation energies moved by 0.13 eV, and 39 levels by 0.12 (root mean squares; both about 9% of that gap). Those of charged added O, of two holes and of two trapped electrons moved by up to 0.5. At the same structures, 16 r²SCAN levels differed in VASP by 0.04 eV, and 47 formation energies by 0.08 (root mean squares; 3 and 6% of that gap).", "lab_check": "No energy or level of this defect in an amorphous film was compared with a measurement, so those and their trends with composition are unchecked. In crystals, the enthalpies of making Zn(OH)₂, GaOOH and In(OH)₃ from their metals' oxides and water vapour were compared with measured ones, at 298 K and with r²SCAN's harmonic modes. HSE06's were 20% off (0.14 eV for each H₂O; a root mean square), within our bar of 0.2 eV, DD-PBE0's 19%, HISS's 18% and r²SCAN's 6%. HSE06's changes between metals were off by 97% of the measured changes (0.2 eV), which misses our bar of 50%, mostly as it binds GaOOH's water too weakly. The other hybrids' were about as far off, and r²SCAN's by 25%.", "cell": {"atoms": "In24 Ga24 Zn24 O96", "side_Å": 13.16, "film's_density_g/cm³": 5.53}, "site": "cell 4, site 140, an O that was chosen beside its cell's widest void", "cell's_gap_eV": {"r²SCAN": 1.46, "HSE06": 2.6, "DD-PBE0": 3.71, "HISS": 3.5, "HSE06, relaxed": 2.68}, "charges": [{"charge": "0", "starting_structures": "166", "it_is": "two hydroxyls", "its_anions": [{"atom": "O", "its_metals_(and_how_many_O_each_has)": "In at 2.14 Å (5 O), In at 2.21 Å (6 O), In at 2.26 Å (6 O)", "Bader_charge_e": -1.31}, {"atom": "O", "its_metals_(and_how_many_O_each_has)": "In at 2.14 Å (6 O), In at 2.20 Å (6 O)", "Bader_charge_e": -1.28}], "hydrogen": [{"nearest_O_Å": 0.966, "next_O_Å": 2.17, "between_those_O_Å": 3.09, "nearest_O's_metals": "In at 2.14 Å (6 O), In at 2.20 Å (6 O)", "other_H_Å": 7.091, "Bader_charge_e": 0.58}, {"nearest_O_Å": 1.013, "next_O_Å": 1.65, "between_those_O_Å": 2.66, "nearest_O's_metals": "In at 2.14 Å (5 O), In at 2.21 Å (6 O), In at 2.26 Å (6 O)", "other_H_Å": 7.091, "Bader_charge_e": 0.64}], "from_the_chosen_site_Å": 3.83, "film's_change": {"furthest_move": "O by 1.24 Å", "move_over_0.5_Å": "1 O and 1 Ga", "bonds_broken": "1 Zn–O", "bonds_made": "1 Ga–O"}, "its_own_atoms'_wavenumbers_cm⁻¹": [3718, 2790, 1174, 1017, 826, 507, 457, 406, 404, 353, 320, 186], "formation_energy_eV": {"r²SCAN": -1.64, "HSE06": -1.28, "DD-PBE0": -1.32, "HISS": -1.43, "HSE06, relaxed": -1.29}, "to_add_for_a_free_energy_eV": {"against": "0.01 bar of H₂O", "100 °C": 0.81}, "lowest_form_of_the_other_sort": {"it_is": "a whole molecule", "its_anions": [{"atom": "O", "its_metals_(and_how_many_O_each_has)": "In at 2.28 Å (6 O)", "Bader_charge_e": -1.29}], "hydrogen": [{"nearest_O_Å": 1.001, "next_O_Å": 1.66, "between_those_O_Å": 2.63, "nearest_O's_metals": "In at 2.28 Å (6 O)", "other_H_Å": 1.617, "Bader_charge_e": 0.64}, {"nearest_O_Å": 1.002, "next_O_Å": 1.68, "between_those_O_Å": 2.59, "nearest_O's_metals": "In at 2.28 Å (6 O)", "other_H_Å": 1.617, "Bader_charge_e": 0.62}], "from_the_chosen_site_Å": 4.88, "film's_change": {"furthest_move": "O by 1.17 Å", "move_over_0.5_Å": "1 O and 1 Ga", "bonds_broken": "1 Zn–O", "bonds_made": "1 Ga–O"}, "its_own_atoms'_wavenumbers_cm⁻¹": [3021, 3003, 1618, 966, 947, 804, 330, 269, 199], "formation_energy_eV": {"r²SCAN": -1.06, "HSE06": -0.71, "DD-PBE0": -0.74, "HISS": -0.81, "HSE06, relaxed": -0.71}, "to_add_for_a_free_energy_eV": {"against": "0.01 bar of H₂O", "100 °C": 0.84}}}], "two_hydroxyls_over_the_whole_molecule_eV": {"r²SCAN": -0.58, "HSE06": -0.57, "DD-PBE0": -0.58, "HISS": -0.63, "HSE06, relaxed": -0.58}, "notes": ["In the form of the other sort, the film doesn't go back once the defect is undone, but in r²SCAN stays 0.05 eV over where it began."], "note_on_the_runs": "A run of rough relaxations has up to four, with the time of all and the steps of the longest.", "run_times": ["rough r²SCAN relaxations of a search, in our DFT code, 44 runs (168 to 171 atoms): 307 to 3,563 s each on 4 vCPUs (AMD EPYC, Intel Xeon).", "relaxations with a learned potential, and not DFT (171 atoms): 9 s on one shared H100.", "r²SCAN relaxation and single point, in our DFT code, 4 runs (168 to 171 atoms): 189 to 322 s each on 8 vCPUs (AMD EPYC, Intel Xeon).", "single points in HSE06, DD-PBE0, HISS, with the search for lower states, in our DFT code, 2 runs (171 atoms): 43 s each on one H100.", "HSE06 relaxation and single point, in our DFT code, 2 runs (171 atoms): 25 to 29 s each on one H100.", "r²SCAN force constants by finite differences, in our DFT code, 3 runs (168 to 171 atoms): 164 to 1,061 s each on 8 vCPUs (AMD EPYC, Intel Xeon).", "the molecule H₂O in each method, with its modes, in our DFT code (3 atoms): 163 s on 8 vCPUs (AMD EPYC).", "rough r²SCAN relaxations of a search, in our DFT code (168 atoms): 70 s on 8 vCPUs (AMD EPYC).", "single points in HSE06, DD-PBE0, HISS, with the search for lower states, in our DFT code (168 atoms): 48 s on one H200.", "HSE06 relaxation and single point, in our DFT code (168 atoms): 26 s on one H200.", "single points in r²SCAN, HSE06, DD-PBE0, HISS, with the search for lower states, in our DFT code (168 atoms): 142 s on one H200.", "single points in HSE06, with the search for lower states, in our DFT code (168 atoms): 42 s on one H200."]}